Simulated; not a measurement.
{"formula": "VSe2", "space_group": "C2/m", "property": "magnetocrystalline anisotropy and orbital moments", "method": {"name": "r²SCAN with spin–orbit coupling, in the projected form, by second variation, summed by tetrahedra", "program": "dft", "known_error": "On 20 ferromagnetic metals in our tests, given their measured structures and orders, it had the measured easy direction for 16 and the anisotropy constant within a factor of two for 10, but another order can reverse its sign. r²SCAN has no unique form for spins that can tilt. On 60 random magnets with small cells, in the DFT code but with smearing, older PAW data and coarser k-meshes, the spin–orbit part in its multicollinear form, which we trust less, differed from the projected form's by a median of 21%, and had the other sign for 6. In the projected form, second variation came within 10% of self-consistent runs for 56 of the 58 of those that had both."}, "notes": ["The anisotropy field is 2K/M, the magnetic hardness is √(K/μ₀M²), and the bound on the energy product is for a coercivity as large as that field.", "The anisotropy is for 0 K, and includes the dipolar energy. We haven't tested the orbital moments against measurements.", "The remaining notes are on the crystal's structure and ground state.", "Without a U, r²SCAN+rVV10 can turn an insulating sulfide or selenide with moments into a metal, as r²SCAN did GaV₄S₈ in our tests, though most such metals had no gap in HSE06 either.", "r²SCAN+rVV10 can give a metal moments that are too large, or that the real one lacks, and can choose the wrong order."], "caution": "The crystal's structure or ground state is in some doubt; see the notes after the results.", "values": {"anisotropy_constant_MJ_per_m3": 0.38, "anisotropy_energy_meV_per_magnetic_atom": 0.15, "easy_axis": "b", "hard_axis": "[0.22 0 1]", "direction_is_clear_of_the_k_point_error": true, "anisotropy_field_T": 4.6, "magnetic_hardness_parameter": 3.36, "bound_on_the_energy_product_kJ_per_m3": 8, "spin_magnetisation_T": 0.21, "orbital_moments_μB": {"spins along b": {"V": -0.024, "Se": 0.009}, "spins along [1 0 0.09]": {"V": -0.015, "Se": 0.008}}}, "structure": {"cell": {"a": 5.821, "b": 3.438, "c": 6.597, "beta": 107.16}, "sites": [["V", "2a", 0, 0, 0], ["Se", "4i", 0.2517, 0, 0.7556]], "relaxed_in": "r²SCAN+rVV10", "starting_structure": "a calculated one from the Open Quantum Materials Database"}, "ground_state": {"method": "r²SCAN+rVV10", "program": "dft", "energy_above_hull_meV_per_atom": 16, "magnetic_order": "ferromagnetic", "kind_of_order_is_decided_in_this_method": false}, "notes_on_the_results": {"notes": ["Spin–orbit coupling is added to the collinear state by second variation. In r²SCAN the spin moments within atomic spheres are V 1.26, Se −0.13 μB.", "The easiest direction is b. Spins along [1 0 0.09] cost 0.149 meV per magnetic atom more, and along [0.22 0 1], the hardest, 0.265. The barrier between the first two is K = 0.379 MJ/m³, to within about 0.061 from the k-points and how they are summed.", "In meV per magnetic atom, the energy along [1 0 0.09] less that along b is made of +0.123 from spin–orbit coupling in second variation with smearing, +0.026 from removing the smearing and +0.000 from the dipolar fields between the atoms (without a sample's shape). Half the change in each element's spin–orbit energy is V +0.056, Se +0.062. That splits what two elements cause together equally between them, and would add up to the first part if second order were exact.", "Orbital moments are means over a site's atoms, projected on orthogonalised (Löwdin) atomic orbitals, in second variation, and positive where parallel to the atom's spin.", "The dipolar part is summed over the spin density of the run without spin–orbit coupling. It leaves out each atom's field on itself, taking an atom to be all the points that lie nearest to it.", "In its projected form, r²SCAN sees the spin density only along the direction that is being tested, so a tilt of the spins away from that direction has no exchange field.", "The finest k-mesh has 16,335 points. The directions' energies are summed on it by tetrahedra, which have no smearing but converge more slowly with the k-mesh. The density, the spin and orbital moments and the elements' shares have a Gaussian smearing of 0.1 eV. The PAW data and the cutoff, of 495 eV, are the defaults of the DFT code.", "The remaining notes are on the crystal's structure and ground state.", "Another structure of this formula, one built by analogy with a form of TaSe₂, in space group R3m, lies 11 meV per atom below the crystal.", "Another structure of this formula, one from the Materials Project in space group P-3m1, lies 6 meV per atom below the crystal.", "The magnetic order is undecided, since the lowest states are too close to rank with confidence."]}, "run_times": {"this_property": ["r²SCAN single point (3 atoms, 605 k-points, spin-polarised): 23 s on 4 vCPUs (Intel Xeon).", "NumPy and SciPy, dipolar sum over the spin density: 1 s on 4 vCPUs (Intel Xeon).", "r²SCAN single point with force-theorem magnetic anisotropy, continued from the converged state, 2 runs (3 atoms, 605 k-points, spin-polarised): 2.5 min (4,840-point k-mesh for the non-self-consistent bands) and 4.2 min (16,335-point k-mesh for the non-self-consistent bands) on 4 vCPUs (Intel Xeon).", "Together these used 29 vCPU-minutes."]}}